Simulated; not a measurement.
{"formula": "Cr2Pd9Zn", "space_group": "P4/mmm", "property": "plasma frequency and Fermi velocity", "method": {"name": "r²SCAN", "program": "The DFT code and BoltzTraP2 26.3.1", "known_error": "In our tests on 28 metals, its plasma frequencies missed the measured ones by 13% in the median and were mostly too high, most of all in the magnets Fe and FeSn, at 1.7 and 2.6 times the measured."}, "notes": ["BoltzTraP2 interpolated the bands from 7560 irreducible k-points. The sums over the Fermi surface are at 300 K, without spin–orbit coupling. The plasma frequency is Drude's, unscreened. All electrons are taken to have one mean free path λ, which isn't calculated. Correlations that make electrons heavier are left out.", "These are the figures of the magnetic order that is given, and can change much with that order.", "The remaining notes are on the crystal's structure and ground state.", "r²SCAN puts the magnetic metals Cr, Fe and Co too low in energy beside many of their compounds, so one that has been made can seem unstable, most of all where that element is among its competing phases.", "r²SCAN can give a metal moments that are too large, or that the real one lacks, and can choose the wrong order."], "structure": {"cell": {"a": 3.885, "c": 11.661}, "sites": [["Cr", "2g", 0, 0, 0.3318], ["Pd", "1c", 0.5, 0.5, 0], ["Pd", "2e", 0, 0.5, 0.5], ["Pd", "2h", 0.5, 0.5, 0.3332], ["Pd", "4i", 0, 0.5, 0.1659], ["Zn", "1a", 0, 0, 0]], "relaxed_in": "r²SCAN", "starting_structure": "a calculated one from the Alexandria database"}, "values": {"plasma_frequency_eV": 3.49, "rms_fermi_velocity_1e5_m_per_s": 2.43, "resistivity_times_mean_free_path_1e-16_ohm_m2": 11.6, "lowest_plasma_frequency_eV": 2.85, "highest_plasma_frequency_eV": 3.76, "resistivity_times_mean_free_path_along_best_axis_1e-16_ohm_m2": 10.3, "resistivity_times_mean_free_path_along_worst_axis_1e-16_ohm_m2": 15.5}, "ground_state": {"method": "r²SCAN", "program": "dft", "energy_above_hull_meV_per_atom": 11, "magnetic_order": "antiferromagnetic"}, "notes_on_the_results": {"notes": ["The plasma frequency is 3.76 eV in the ab plane and 2.85 along c, with a root mean square of 3.49. On their own k-mesh, these sums have 1.16 states per eV and atom at the Fermi level.", "The resistivity times λ is 10.3 × 10⁻¹⁶ Ω m² in the ab plane and 15.5 along c, with a harmonic mean of 11.6."]}, "run_times": {"this_property": ["r²SCAN single point with band energies, 73 runs (24 atoms, 243 k-points, spin-polarised): from 31 s (bands at 30 k-points) to 2.5 min (bands at 204 k-points) on 16 vCPUs, summing to 2.0 h.", "BoltzTraP2, band interpolation and Boltzmann transport, 6 runs (24 atoms): from 6 s (40 bands, 30 irreducible k-points) to 76 s (42 bands, 2,669 irreducible k-points) on 4 vCPUs (Intel Xeon), summing to 2.1 min.", "BoltzTraP2, band interpolation and Boltzmann transport (24 atoms, 42 bands, 7,560 irreducible k-points): 5.4 min on 32 vCPUs (Intel Xeon).", "Together these used 36 vCPU-hours."]}}